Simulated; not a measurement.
{"formula": "BaMg(CO3)2", "space_group": "R-3c", "property": "point defect", "of": {"defect": "interstitial H"}, "method": {"name": "DD-RSH-CAM supercell at one k-point, with the atoms held where r²SCAN left them after a search in PBEsol, and corrected for its size", "program": "VASP 6.6.1, with our DFT code for the band gap and the permittivities, and pydefect 0.10.1 for the correction", "known_error": "Hydrogen's levels were 0.13 eV from measured ones on average in eight semiconductors, though in wide gaps it came out deep where a shallow state is also seen."}, "notes": ["Charges from +1 to −3 were calculated, in a supercell of 80 atoms whose images lie 10.0 Å apart. There, at one mean-value k-point, away from Γ, VASP relaxed 16 defect structures with PBEsol, and then, with r²SCAN, the best at each charge that the defect held. A relaxation stops, often at its first step in the second functional, once it is predicted to gain under 4 meV more in the first or 8 meV in the second, and that gain is counted. One that runs out of steps may have up to 50 meV left. The size correction (after Kumagai and Oba) uses a static permittivity of 8.6 to 13.8 by axis.", "The study in r²SCAN has these doubts. A charge more negative than −1 would be unusual for this defect, and isn't counted. Its last electrons may be trapped on the host's atoms beside it. Whether a charge more negative than −1 is stable isn't known, since that turns on an energy that this method can't give. The hybrid ran only on its structures, so a level beside a charge of −2 isn't settled here either.", "Only its likeliest places were calculated, so a lower one may have been missed. Only the nearest neighbours are listed, so longer bonds may be left out.", "In our tests on nine oxides of Zn, Cd or main-group metals, DD-RSH-CAM's gap was always wider than the measured one, by 0.7 eV on average. So this gap may be too wide, and levels may lie nearer one edge or both than is given.", "The remaining notes are on the crystal's structure and ground state.", "The gap in r²SCAN is typically 20 to 30% too narrow, by our tests."], "caution": "Some of these results are doubtful; see the notes after them.", "structure": {"cell": {"a": 5.025, "c": 33.491}, "sites": [["Ba", "6a", 0, 0, 0.25], ["Mg", "6b", 0, 0, 0], ["C", "12c", 0, 0, 0.1306], ["O", "36f", 0.0418, 0.482, 0.2962]], "relaxed_in": "r²SCAN", "starting_structure": "a calculated one from the Materials Project"}, "values": {"host_band_gap_eV": 9.07, "stable_charges": [1, -1], "further_charges_may_be_stable": true, "transition_levels": [{"charges": "+1/-1", "above_valence_band_eV": 5.16, "below_conduction_band_eV": 3.91}]}, "ground_state": {"method": "r²SCAN", "program": "our DFT code", "energy_above_hull_meV_per_atom": 1, "magnetic_order": "none"}, "notes_on_the_results": {"notes": ["VASP then ran DD-RSH-CAM on six of the defect's structures and on the perfect cell, with the atoms held. Those are the states that were stable in r²SCAN or might become so, and the hybrid hasn't tested any other charge. The valence-band top is the perfect cell's highest level, moved by r²SCAN's step from its k-point to the true top, and the gap of 9.1 eV is DD-RSH-CAM's by our DFT code. DD-RSH-CAM's share of exact exchange falls from 100% at short range to 37% at long range, which is the inverse of the crystal's electronic permittivity, and is half way between at 0.3 Å.", "As the Fermi level rises through the gap, the defect's charge seems to go from +1 to −1, then −2, then −3. (+1/−1) lies 5.16 eV above the valence-band top and 3.91 eV below the conduction-band bottom. It takes more than one electron at once (negative U), and there the charge 0 lies 1.68 eV higher. (−1/−2) isn't settled, and came out 7.75 eV above the valence-band top and 1.32 eV below the conduction-band bottom. (−2/−3) isn't settled, and came out 8.24 eV above the valence-band top and 0.83 eV below the conduction-band bottom.", "Counting from the valence-band top, the study from r²SCAN's energies, in HSE06's gap of 6.3 eV, has (+1/−1) at 3.19 eV; (−1/−2) at 5.61 eV; (−2/−3) at 5.98 eV. That puts (+1/−1) 3.09 eV, (−1/−2) 0.66 eV and (−2/−3) 0.30 eV below HSE06's conduction-band bottom. Not all of that study's levels are settled.", "At a charge of +1, it has 2 O at 1.16 to 1.24 Å. At a charge of −1, it has 1 C at 1.11 Å. At a charge of −2, with one unpaired electron and 57% of the atoms' spin on one C, it has 1 C at 1.11 Å. At a charge of −3, it has 1 C at 1.13 Å.", "At a charge of −3, DD-RSH-CAM leaves a force of 1.0 eV/Å, net of any in the perfect cell, on an atom, so that state might gain up to some tenths of an eV by relaxing."]}, "run_times": {"this_property": ["Our DFT code, r²SCAN DFPT permittivity and Born charges with their ground state (20 atoms, 49 k-points, further k-points of its own for the field's response): 14 s on 16 vCPUs (AMD EPYC).", "Our DFT code, RPA@r²SCAN dielectric matrix at one q-point with its ground state (20 atoms, 4 k-points, 1,018 empty bands, 150 eV screening cutoff): 15 s on 16 vCPUs (AMD EPYC).", "Our DFT code, DD-RSH-CAM single point (20 atoms, 25 k-points): 30 s on 16 vCPUs (AMD EPYC).", "Our DFT code, r²SCAN single point (20 atoms, 49 k-points): 8 s on 4 vCPUs (AMD EPYC).", "Our DFT code, HSE06 single point (20 atoms, 25 k-points): 23 s on 16 vCPUs (AMD EPYC).", "Our DFT code, r²SCAN single point with band energies (20 atoms, 100 k-points, bands at 4 k-points): 11 s on 4 vCPUs (AMD EPYC).", "Our DFT code, r²SCAN DFPT Γ-point phonons, permittivity and Born charges with their ground state (20 atoms, 49 k-points, further k-points of its own for the field's response): 29 s on 16 vCPUs (AMD EPYC).", "pydefect, finite-size charge corrections, 30 runs: 2 to 5 s each on 4 vCPUs, summing to 75 s.", "Its runs, timed or not, include those on the perfect crystal, and the semilocal search for the defect's structures."]}}